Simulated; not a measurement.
{"formula": "Am5CmN6", "space_group": "C2/m", "property": "relaxed structure and formation energy", "method": {"name": "r²SCAN", "program": "dft", "known_error": "On compounds of Pa to Cm in our tests, with or without rVV10, it missed over 50 measured formation enthalpies by 0.07 to 0.08 eV per atom and 147 volumes by 2.2% on average."}, "notes": ["DFT took every step of the relaxation. No distortion of lower symmetry was looked for, except any that an order of spins or orbitals brings, so the crystal may be unstable against one.", "The values with spin–orbit coupling rest on a further run, with no atom moved and the spins started along c. All the others leave it out. With Pa to Cm we haven't tested the coupling's effect on the formation energy against measurement, and it can differ much between functionals and between programs.", "The hull is built from a list of measured and predicted phases of these elements, in the same method. Most of those were relaxed by a learned potential and then loosely by DFT, which in a few left the potential's cell as it was.", "In our tests the cohesive energies of Th to Cm missed by up to 1 eV per atom.", "The density takes Am's mass number as 243.", "The density takes Cm's mass number as 247.", "The states at the Fermi level are averaged over about 0.1 eV.", "A label such as Am1 counts that element's sites, in the structure's order.", "Our list of phases has no other structure of this formula, so none was compared.", "Nearly all the compounds of Am and Cm from which the hull is built are copies of like elements' compounds, so a missing competing phase is likelier than usual.", "A partly filled 5f shell has several states in r²SCAN, and a calculation can end in one that is up to 0.1 eV per atom above the lowest, with another gap and another ranking of the magnetic orders. In our tests, r²SCAN's volumes for metals with moments on americium ran from 4 to 15% too large. In our tests against measurement, r²SCAN bound trivalent americium too weakly, by about 0.8 eV for each Am atom, and tetravalent by 0.4. So it can make americium divalent where it really isn't.", "The moments on americium are the spins alone, without the orbital moment. In trivalent americium, the usual kind, the orbital moment cancels the spin, so americium may really have no moment.", "DFT can miss strong correlation in the 5f bands of americium, so the real states at the Fermi level may be quite different.", "r²SCAN can give a metal moments that are too large, or that the real one lacks, and can choose the wrong order."], "caution": "Some of these results are doubtful; see the notes after them.", "values": {"formation_energy_eV_per_atom": -1.345, "energy_above_hull_meV_per_atom": 0, "cohesive_energy_eV_per_atom": 5.01, "band_gap_eV": 0.0, "states_at_fermi_level_per_eV_per_atom": 0.83, "unenhanced_sommerfeld_coefficient_mJ_per_K2_per_mol_of_atoms": 1.96, "density_g_per_cm3": 13.65, "volume_Å3_per_atom": 15.68, "magnetic_order": "ferromagnetic", "kind_of_order_is_decided_in_this_method": true, "net_moment_μB_per_formula_unit": 37.0, "formation_energy_with_spin_orbit_eV_per_atom": -1.441, "band_gap_with_spin_orbit_eV": 0.0, "states_at_fermi_level_with_spin_orbit_per_eV_per_atom": 1.14, "dimensions_of_bonding": 3, "is_polar": false, "nearest_neighbours_Å": {"Am–N": 2.48, "Cm–N": 2.52}, "neighbours": {"Am1": "6 N (2 at 2.49 and 4 at 2.51 Å) [AmN₆ octahedron]", "Am2": "6 N (2 at 2.48 and 4 at 2.50 Å) [AmN₆ octahedron]", "Am3": "6 N at 2.50 Å [AmN₆ octahedron]", "Cm": "6 N at 2.52 Å [CmN₆ octahedron]", "N1": "5 Am (1 at 2.49 and 4 at 2.50 Å) and 1 Cm at 2.52 Å", "N2": "5 Am (1 at 2.48, 3 at 2.50 and 1 at 2.51 Å) and 1 Cm at 2.52 Å"}, "shortest_distances_of_other_pairs_Å": {"Am–Am": 3.53, "Am–Cm": 3.54}, "lowest_mixture_of_other_formulas": [{"formula": "AmN", "space_group": "Fm-3m", "share_of_atoms": 0.667, "formation_energy_eV_per_atom": -1.298, "structure_is_by_analogy": true}, {"formula": "AmCmN2", "space_group": "R-3m", "share_of_atoms": 0.333, "formation_energy_eV_per_atom": -1.441, "structure_is_by_analogy": true}], "energy_above_that_mixture_meV_per_atom": 0}, "structure": {"cell": {"a": 6.132, "b": 10.617, "c": 6.131, "beta": 109.48}, "sites": [["Am", "2a", 0, 0, 0], ["Am", "4g", 0, 0.3328, 0], ["Am", "4h", 0, 0.1666, 0.5], ["Cm", "2d", 0, 0.5, 0.5], ["N", "4i", 0.2491, 0, 0.7519], ["N", "8j", 0.2489, 0.1679, 0.2491]], "relaxed_in": "r²SCAN", "before_relaxation": {"source": "a guess, made by putting other elements into another crystal's structure, with its cell estimated from like compounds, by learned potentials and a fit to DFT's volumes", "space_group": "C2/m", "cell": {"a": 6.105, "b": 10.575, "c": 6.105, "beta": 109.47}, "sites": [["Am", "2a", 0, 0, 0], ["Am", "4g", 0, 0.3329, 0], ["Am", "4h", 0, 0.1666, 0.5], ["Cm", "2d", 0, 0.5, 0.5], ["N", "4i", 0.2477, 0, 0.7511], ["N", "8j", 0.2483, 0.168, 0.2486]]}}, "notes_on_the_results": {"notes": ["Through their 6 N, Am1 and Am2 each share edges with 10 Am and 2 Cm, and corners with 4 Am (Am–N–Am 179°) and 2 Cm. Through its 6 N, Am3 shares edges with 9 Am and 3 Cm, and corners with 6 Am (Am–N–Am 179°). Through its 6 N, Cm shares edges with 12 Am, and corners with 6 Am.", "The formation energy is relative to distorted double hcp Am (antiferromagnetic in r²SCAN, unlike the real metal), antiferromagnetic distorted double hcp Cm and N₂ molecules.", "The relaxed crystal is itself among the listed phases, one built by analogy with a form of NdSm₅N₆.", "Americium and curium have no stable isotopes, so this crystal is radioactive.", "Spin–orbit coupling's change in the states at the Fermi level is so large that it may come from a sharp peak in the density of states, and is then unreliable."]}, "run_times": {"relaxation_and_ground_state": ["r²SCAN single point (12 atoms, 60 k-points, spin-polarised): 79 s on 4 vCPUs (Intel Xeon).", "r²SCAN single point, 37 runs (spin-polarised): from 23 s (12 atoms, 192 k-points, light settings) to 4.6 min (48 atoms, 48 k-points, light settings) on 16 vCPUs (Intel Xeon), summing to 83 min.", "r²SCAN single point (24 atoms, 96 k-points, spin-polarised, light settings): 7.8 min on 32 vCPUs (Intel Xeon).", "r²SCAN relaxation, 2 runs (12 atoms, 6×6×6 k-mesh, spin-polarised, 7 steps): 3.7 to 3.9 min each on 16 vCPUs (Intel Xeon).", "r²SCAN relaxation (24 atoms, 108 k-points, spin-polarised, 7 steps): 34 min on 32 vCPUs (Intel Xeon).", "r²SCAN relaxation, with its SCF unconverged (24 atoms, 108 k-points, spin-polarised): 8.8 min on 16 vCPUs (Intel Xeon).", "r²SCAN single point with band energies, 4 runs (12 atoms, 8×8×8 k-mesh, spin-polarised): from 2.2 min (bands at 48 k-points) to 3.2 min (bands at 177 k-points) on 16 vCPUs (Intel Xeon), summing to 11 min.", "r²SCAN single point with density of states (12 atoms, 96 k-points, 768-point k-mesh for the density of states, spin-polarised): 72 s on 16 vCPUs (Intel Xeon).", "r²SCAN+SOC single point with density of states (12 atoms, 96 k-points, 768-point k-mesh for the density of states): 6.5 min on 16 vCPUs (Intel Xeon).", "Together these used 54 vCPU-hours."]}}